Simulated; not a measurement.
{"formula": "KUTaO6", "space_group": "Imma", "property": "refractive index and optical absorption", "method": {"name": "r²SCAN with spin–orbit coupling, by independent particles, with the shift that would give HSE06's gap without the coupling, and without excitons, local fields or phonons", "program": "dft", "known_error": "In our tests it missed 15 measured gaps of compounds of Tl, Pb or Bi by 0.4 eV on average, mostly too low, and eight refractive indices were 4% too high."}, "notes": ["Each transition is smeared by 0.1 eV, which limits how well an onset is placed.", "The remaining notes are on the crystal's structure and ground state.", "Where empty 5f levels set the gap, that in r²SCAN can be far narrower than a hybrid functional's, and we haven't tested it against measurement.", "With spin–orbit coupling a gap in r²SCAN is usually too narrow, so it needn't be nearer the real one than the gap without."], "caution": "Some of these results are doubtful; see the notes after them.", "structure": {"cell": {"a": 7.431, "b": 7.861, "c": 10.717}, "sites": [["K", "4e", 0, 0.25, 0.5682], ["U", "4a", 0, 0, 0], ["Ta", "4c", 0.25, 0.25, 0.25], ["O", "4e", 0, 0.25, 0.3053], ["O", "4e", 0, 0.25, 0.9283], ["O", "16j", 0.1987, 0.0707, 0.1235]], "relaxed_in": "r²SCAN", "starting_structure": "a calculated one from the Alexandria database"}, "values": {"refractive_index_at_long_wavelengths": 1.95, "electronic_permittivity": 3.81, "refractive_index_at_589_nm": 2.01, "refractive_index_at_589_nm_by_polarisation": {"along a": 2.02, "along b": 2.02, "along c": 2.0}, "birefringence_at_long_wavelengths": 0.024, "birefringence_at_589_nm": 0.027, "abbe_number": 21, "onset_of_direct_absorption_at_1_per_μm_eV": 3.47, "onset_above_band_gap_eV": 0.22, "onset_of_direct_absorption_at_10_per_μm_eV": 4.34, "direct_absorption_at_589_nm_per_μm": 0, "efficiency_of_an_ideal_solar_cell_0.5_μm_thick_by_direct_absorption_percent": 1.3}, "ground_state": {"method": "r²SCAN", "program": "dft", "energy_above_hull_meV_per_atom": 55, "magnetic_order": "none"}, "notes_on_the_results": {"notes": ["Every transition is moved up by 1.56 eV, which without the coupling would make the least direct gap 3.62 eV, as in HSE06. The coupling narrows r²SCAN's least direct gap by 0.35 eV, to 1.71 eV, which the shift makes 3.27 eV. It narrows r²SCAN's band gap by 0.34 eV, and the same change turns the 3.60 eV in HSE06 into 3.25 eV.", "Some polarisation reaches 1 per μm at 3.39 eV, and at 3.89 eV all of them do, a spread of 0.50 eV. By axis, it is first reached at 3.57 eV along a, 3.39 eV along b and 3.89 eV along c. In between, the strongest absorption falls back to 1.7 per μm, at 3.83 eV.", "Up to 10 eV, the mean ε₂, smoothed by 0.1 eV, has peaks of 3.9 at 6.2 eV and 4.5 at 7.9 eV.", "Without the coupling, by the same functional and shift, absorption would reach 1 per μm at 4.15 eV, which is 0.55 eV above its band gap of 3.60 eV; the index at 589 nm would be 2.02; the Abbe number would be 21.7; a film's efficiency would be 0.1%.", "With an empty 5f shell, the real absorption can begin far under HSE06's gap. UO₃'s begins about 1 eV under it (Wei et al., Chem. Sci. 16, 6744, 2025), and uranyl salts absorb from 2.5 eV (Skrodzki et al., Sci. Rep. 8, 11629, 2018), though our HSE06 gives UO₂F₂ a gap of 5.0 eV. r²SCAN misplaces the f levels of uranium, so the transitions from or to them are unreliable."]}, "run_times": {"this_property": ["HSE06 single point with band energies (18 atoms, 3×3×3 k-mesh, bands at 6 k-points): 2.3 min on 16 vCPUs (Intel Xeon).", "r²SCAN+SOC single point with band energies (18 atoms, 3×3×3 k-mesh, with a search for the band edges over many further k-points): 24 s on 16 vCPUs (Intel Xeon).", "r²SCAN+SOC single point with independent-particle optics (18 atoms, 4×4×4 k-mesh, 12×12×12 k-mesh for the optics, 194 empty bands): 33 min on 32 vCPUs (Intel Xeon).", "r²SCAN single point with independent-particle optics (18 atoms, 4×4×4 k-mesh, 12×12×12 k-mesh for the optics, 169 bands): 74 s on 16 vCPUs (Intel Xeon).", "r²SCAN single point with independent-particle optics (18 atoms, 72 k-points, 36-point k-mesh for the optics, 169 bands, k·p interpolation between the k-points): 1.8 min on 4 vCPUs (Intel Xeon).", "Together these used 19 vCPU-hours."]}}